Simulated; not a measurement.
{"formula": "BiVO4", "space_group": "I4_1/amd", "property": "the elastic constants, and the bulk, shear and Young's moduli, in HSE06", "method": {"name": "small strains in HSE06, starting from the crystal as relaxed in HSE06", "program": "dft", "run_in": "HSE06", "as_run": ["The DFT code strained the relaxed crystal in HSE06. Its stresses are corrected for a coarse k-mesh by runs of r²SCAN."], "by_quantity": ["bulk modulus: HSE06, Hill's mean"], "in_general": "The crystal is relaxed in HSE06, with D3 dispersion if its ground state is in HSE06+D3 or has layers, chains or molecules, and strained slightly along each independent direction, in its magnetic order. Each cell's atoms are relaxed on a coarse k-mesh, and r²SCAN's change of stress on a fine one corrects for that, except in magnetic, correlated or nearly gapless insulators. The moduli are Hill's means at 0 K. The DFT code relaxes the crystal and each strained cell's atoms, and gives the stresses. Our own scripts combine them and fit the constants."}, "notes": ["The DFT code strained the relaxed crystal in HSE06. Its stresses are corrected for a coarse k-mesh by runs of r²SCAN."], "caution": "Some of these results are doubtful; see the notes after them.", "values": {"bulk_modulus_in_HSE06_in_GPa": 122, "shear_modulus_in_HSE06_in_GPa": 39, "Young's_modulus_in_HSE06_in_GPa": 106}, "structure": {"origin_choice": 2, "cell": {"a": 7.311, "c": 6.409}, "sites": [["Bi", "4a", 0, 0.75, 0.125], ["V", "4b", 0, 0.25, 0.375], ["O", "16h", 0, 0.0703, 0.2064]], "relaxed_in": "HSE06", "starting_structure": "a measured one from the Crystallography Open Database"}, "notes_on_the_results": {"notes": ["Elastic constants in GPa (atoms relaxed under strains of about 1%, x along a and y in the plane of a and b): C₁₁ = 193, C₁₂ = 48.5, C₁₃ = 91.7, C₃₃ = 297, C₄₄ = 39.4, C₆₆ = 11.4.", "A polycrystal, by Hill's mean: bulk modulus 122 GPa, shear modulus 39.1 GPa, Young's modulus 106 GPa, Poisson's ratio 0.36. The crystal is so anisotropic that the mean is only a rough guide, since Reuss's and Voigt's bounds put the shear modulus between 30.0 and 48.1 GPa.", "Held at HSE06's lattice and not its own, and with its atoms relaxed, r²SCAN gives a bulk modulus of 126 GPa and a shear modulus of 37.9 GPa."]}, "run_times": {"this_calculation": ["r²SCAN relaxation in a fixed cell for the elastic constants, 2 runs (12 atoms, 5×5×5 k-mesh, 4 steps): 7 to 17 s each on 4 vCPUs.", "r²SCAN relaxation in a fixed cell for the elastic constants, 3 runs (12 atoms, 5×5×5 k-mesh): from 10 s to 15 s (both of those: 7 steps) on 16 vCPUs, summing to 36 s.", "HSE06 relaxation in a fixed cell for the elastic constants, 4 runs (12 atoms, 3×3×3 k-mesh): from 12 s (5 steps) to 15 s (6 steps) on 16 vCPUs, summing to 52 s.", "r²SCAN single point for the elastic constants, 8 runs (12 atoms): from 4 s (3×3×3 k-mesh) to 17 s (5×5×5 k-mesh) on 4 vCPUs, summing to 64 s.", "Together these used 29 vCPU-minutes."]}}